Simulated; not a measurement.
{"subject": "A step of wet etching: the Ge–Si bond of GeH(OH)₂–SiH₃, attacked in water by H₂O₂ with HCl, as an oxidant, with 3 further water molecules", "context": "The cluster is a free molecule that stands for one site of SiGe, with no lattice to hold it. The etchant is met in the SC-2 clean. Clusters and etchants are crossed systematically, so this needn't be a workable etch, and one step's rate isn't a film's etch rate.", "cluster_smiles": "[OH][GeH:1]([OH])[SiH3:2]", "etchant_smiles": "[OH:3][OH:4].Cl", "numbered_atoms": "1 is the centre, 2 leaves it, and 3 or an atom like it attacks, and parts from 4. Protons on N, O, S and halogens are free to move, so the names are of the starting forms.", "total_charge": 0, "method": {"search": "A learned potential (OrbMol-v2), with a correction for the solvent that we fitted to DFT, searched at random for the complexes, intermediates and saddles, with protons passing directly or by way of the other molecules. It kept only paths on which the named etchant breaks the named bond, though a water may bind the centre too, and which leave the cluster's other bonds whole. So an attack by another of the molecules, on another bond or on a capping group may be faster. Most of that search ran on a quicker network that we taught to copy the potential, which then refined the lowest. A further search sought only a 1,2-shift, in which the oxidant's O binds one end of the bond, and the other end moves on to it as the oxidant splits. All structures are closed shells, so no path by way of radicals, or of the solid's own electrons and holes, was searched.", "structures_and_vibrations": "B3LYP-D4 in PySCF, in a C-PCM continuum of water with SMD's radii (but at least 2 Å for metals), then converged the lowest candidates, followed each saddle downhill to both its ends by relaxations in short steps, and gave the vibrations, by differences of its forces. Its basis is def2-SVP on H to F, and def2-TZVP on heavier atoms without the main groups' f functions, with diffuse functions on N, chalcogens and halogens. Every structure, vibration and energy here is from DFT or beyond. ", "energies": "Final energies are single points by PySCF, in the def2-TZVPD basis with density fitting, in SMD's continuum of water at 25 °C, with SMD18's radii for Br and I and at least 2 Å for each metal. Elements past Kr have def2's scalar-relativistic core potentials, and there is no other relativity, no spin–orbit coupling and no counterpoise correction. The second continuum is C-PCM, with 1.2 times the van der Waals radii (1.32 Å for H, and at least 2.4 Å for metals) and no surface tensions. The values in a vacuum are on the same structures. There most ions with two or more negative charges don't bind their last electrons, which only the basis holds in. CCSD(T) is a composite estimate of its basis limit in a vacuum, with ωB97M-V's solvation energy added: Hartree–Fock in quadruple zeta, MP2's correlation extrapolated from triple and quadruple zeta (both by PySCF), and Psi4's DLPNO-CCSD(T) less its local MP2 in triple zeta, with its normal cut-offs, but for a tight one on pairs and looser ones on triples. The bases are jun-cc-pV(n+d)Z for H, B to F and Al to Cl, cc-pwCVnZ for the d block, and aug-cc-pwCVnZ less its highest diffuse shell for the heavier p block, with core potentials from Cu on. The d block's outer cores and the heavier p block's d shells are correlated, and other cores are frozen. On 14 small reactions of ours, the local approximation was 0.014 eV (0.6% of their mean size) from canonical CCSD(T) on average, and at most 0.04 eV (3%), and bound every complex a little too weakly.", "charges_and_bond_orders": "Charges, Wiberg's bond orders (both in intrinsic atomic orbitals) and frontier levels are ωB97M-V's in SMD. Atoms are numbered by their lines in that point's own structure, and angles are in degrees.", "free_energies": "A free energy adds to each method's energy the zero-point and thermal terms of a rigid rotor and harmonic oscillator, with Grimme's free-rotor entropy for soft modes, at 1 mol/L. Each state is the lowest arrangement that was found for it, with no symmetry number or entropy of conformers, so values are for one bond. Changes of conformer and of hydrogen bonds, the moves of protons away from an intermediate's centre or within the reactants' and products' complexes, and a metal's uptake of water are all taken to be fast.", "barriers_and_rates": "The barrier is the largest rise in free energy along the path, from the separate reactants, their complex, or any intermediate that is reached before that rise's top. B3LYP-D4, with estimated thermal terms, judges which minima off the path are so reached. But where such a minimum seemed deep enough to raise the barrier, and its way in lay within about 30 kJ/mol of that top, ωB97M-V at 25 °C settles it for all methods. Every method's barrier is along the path that is lowest by ωB97M-V, which needn't be its own lowest. Rates are Eyring's, with no tunnelling or recrossing. The continuum is that of pure water at 25 °C at every temperature, which is a rough stand-in for a hot or concentrated bath, and its own entropy is counted in the energy. Bringing molecules together costs a gas's entropy here, so a barrier from the separate reactants probably grows too fast with temperature, by roughly 15 kJ/mol in 100 K, and these rates give no reliable activation energy."}, "known_errors": "These calculations missed their check against measurements, in every method. On 31 measured rates of molecules in water, ωB97M-V's barriers are 13 kJ/mol (17%) off on average, which is over a hundredfold in rate. It orders 49 of 53 clearly different pairs of molecules' rates rightly, but its differences are about as far off as the measured ones are large. Against 19 etch rates of Si, Ge and their compounds, each taken as one site's barrier, it's 27 kJ/mol (30%) off, and orders only 16 of 21 clear pairs rightly, so it doesn't predict selectivities. Its 22 activation energies are 30 kJ/mol (51%) too low on average. No molecule tested an oxidation, fluoride's attack on Si, or any bond of Si or Ge but Si–O, and nothing tested HfO₂, ZrO₂, a low-k film or any III–V compound but AlN. For bonds of Ge, ωB97M-V rightly makes SiGe slower than Si in TMAH, but with a barrier 40 kJ/mol (46%) too high. That of Ge in H₂O₂ is 57 (83%) too high, which wrongly makes it slower than Si there, though it really etches far faster. In our oxidations by peroxides, ωB97M-V is on average 14 kJ/mol (about 12% of the barrier) above CCSD(T) at 100 highest saddles whose O–O is over 1.7 Å, by up to 49, but on average level with it at 292 shorter ones. So a barrier with a long O–O is probably too high, and its choice between two mechanisms with unlike O–O lengths is unreliable. The products' complex is the lowest oxidised form that was found, which may lie further steps beyond the last saddle. In our own tests, three new searches in place of the one, with an earlier and less thorough way of following them up, moved 102 barriers by 4 kJ/mol (6%) on average, 13 of them by over 10, and by at most 26. Converging and vibrating the structures again in a triple-zeta basis on every atom moved 21 smaller cases' barriers by 1.2 kJ/mol (1.4%) on average, and by at most 4. The forces leave out the grid's response. Adding it, on a finer grid, moved 34 structures' free energies by 0.3 kJ/mol on average (0.4% of a typical barrier), and by at most 3.", "separate_reactants": {"about": "The zero of every level is the cluster alone at 1 mol/L, and the etchant together with its waters at 1 mol/L, each in the continuum. That leaves out the coming together of Cl⁻, H₃O⁺ and H₂O₂ from a dilute bath, whose free energy is +42 kJ/mol by ωB97M-V at 1 mol/L, from three waters round each.", "cluster": {"centre": "Ge2", "centre's_charge": 1.02, "centre's_neighbours": [{"atoms": "Ge2–Si4", "group": "SiH₃, which leaves", "length_ang": 2.389, "bond_order": 0.96, "charge": 0.44}, {"atoms": "Ge2–O1", "group": "OH", "length_ang": 1.821, "bond_order": 0.75, "charge": -0.89, "hydrogen_bonds_accepted": 0, "angle_from_the_leaving_atom": 106}, {"atoms": "Ge2–O3", "group": "OH", "length_ang": 1.821, "bond_order": 0.75, "charge": -0.89, "hydrogen_bonds_accepted": 0, "angle_from_the_leaving_atom": 106}, {"atoms": "Ge2–H6", "group": "H", "length_ang": 1.54, "bond_order": 0.91, "charge": -0.11, "angle_from_the_leaving_atom": 122}], "highest_filled_eV": -10.414, "lowest_empty_eV": 0.973}, "etchant_with_its_waters": {"molecules": "H₂O₂ + Cl⁻ + H₃O⁺ + 2 H₂O", "highest_filled_eV": -9.955}}, "mechanism": "oxidation in several steps", "lowest_path_found": [{"point": "the reactants' complex", "molecules": "GeSiH₆O₂ + H₂O₂ + Cl⁻ + H₃O⁺ + 2 H₂O", "free_energy_at_25_C_kJ_per_mol": {"ωB97M-V": 10.3, "PBE0-D3(BJ)": 4.2, "r²SCAN-D4": 3.4, "LC-ωPBE-D3(BJ)": 11.0, "ωB97M-V in C-PCM": 12.9}, "energy_without_thermal_terms_by_ωB97M-V_kJ_per_mol": -51.6, "centre": "Ge2", "centre's_charge": 0.99, "centre's_neighbours": [{"atoms": "Ge2–Si4", "group": "SiH₃, which leaves", "length_ang": 2.394, "bond_order": 0.95, "charge": 0.44}, {"atoms": "Ge2–O1", "group": "OH", "length_ang": 1.824, "bond_order": 0.74, "charge": -0.84, "hydrogen_bonds_accepted": 1, "angle_from_the_leaving_atom": 111}, {"atoms": "Ge2–O3", "group": "OH", "length_ang": 1.837, "bond_order": 0.71, "charge": -0.82, "hydrogen_bonds_accepted": 1, "angle_from_the_leaving_atom": 105}, {"atoms": "Ge2–H12", "group": "H", "length_ang": 1.533, "bond_order": 0.93, "charge": -0.08, "angle_from_the_leaving_atom": 123}]}, {"point": "saddle 1", "what": "Between the two ends of its descents, Si4–O6 forms, H18 moves from O6 to O9 and H19 moves from O10 to O3.", "unstable_mode_per_cm": "435i", "that_mode_mostly_changes": ["O9–H18", "O6–H18"], "free_energy_at_25_C_kJ_per_mol": {"ωB97M-V": 45.9, "PBE0-D3(BJ)": 47.5, "r²SCAN-D4": 43.6, "LC-ωPBE-D3(BJ)": 55.8, "ωB97M-V in C-PCM": 36.3}, "energy_without_thermal_terms_by_ωB97M-V_kJ_per_mol": -2.6, "note": "By ωB97M-V, with the thermal terms, it lies under a neighbouring minimum, and so is no barrier from that side.", "centre": "Ge2", "centre's_charge": 0.81, "centre's_neighbours": [{"atoms": "Ge2–Si4", "group": "SiH₃(O), which leaves", "length_ang": 2.57, "bond_order": 0.68, "charge": 0.67}, {"atoms": "Ge2–O1", "group": "OH", "length_ang": 1.835, "bond_order": 0.78, "charge": -0.89, "hydrogen_bonds_accepted": 0, "angle_from_the_leaving_atom": 117}, {"atoms": "Ge2–O3", "group": "OH₂", "length_ang": 2.011, "bond_order": 0.48, "charge": -0.69, "hydrogen_bonds_accepted": 0, "angle_from_the_leaving_atom": 100}, {"atoms": "Ge2–H12", "group": "H", "length_ang": 1.557, "bond_order": 0.93, "charge": -0.11, "angle_from_the_leaving_atom": 138}], "other_changing_bonds": [{"atoms": "O3–H19", "length_ang": 1.038, "bond_order": 0.63}, {"atoms": "Si4–O6", "length_ang": 1.948, "bond_order": 0.34}, {"atoms": "O6–H18", "length_ang": 1.174, "bond_order": 0.46}, {"atoms": "O9–H18", "length_ang": 1.251, "bond_order": 0.38}, {"atoms": "O10–H19", "length_ang": 1.5, "bond_order": 0.2}]}, {"point": "intermediate 1", "what": "an intermediate with the bond whole", "molecules": "GeSiH₈O₄ + Cl⁻ + H₃O⁺ + 2 H₂O", "free_energy_at_25_C_kJ_per_mol": {"ωB97M-V": 46.8, "PBE0-D3(BJ)": 52.3, "r²SCAN-D4": 49.2, "LC-ωPBE-D3(BJ)": 66.6, "ωB97M-V in C-PCM": 40.7}, "energy_without_thermal_terms_by_ωB97M-V_kJ_per_mol": -9.5, "centre": "Ge2", "centre's_charge": 0.67, "centre's_neighbours": [{"atoms": "Ge2–Si4", "group": "SiH₃(O), which leaves", "length_ang": 2.807, "bond_order": 0.45, "charge": 0.81}, {"atoms": "Ge2–O1", "group": "OH", "length_ang": 1.857, "bond_order": 0.77, "charge": -0.9, "hydrogen_bonds_accepted": 0, "angle_from_the_leaving_atom": 116}, {"atoms": "Ge2–O3", "group": "OH₂", "length_ang": 2.077, "bond_order": 0.44, "charge": -0.68, "hydrogen_bonds_accepted": 0, "angle_from_the_leaving_atom": 99}, {"atoms": "Ge2–H12", "group": "H", "length_ang": 1.578, "bond_order": 0.92, "charge": -0.13, "angle_from_the_leaving_atom": 146}]}, {"point": "held point 1", "what": "No lower saddle was found for this part, in which Ge2–Si4 breaks. In its place this is the structure relaxed with Ge2–Si4 held apart, from which DFT falls to the bonded side when it's let go.", "force_left_on_that_bond_eV_per_ang": 0.14, "free_energy_at_25_C_kJ_per_mol": {"ωB97M-V": 51.1, "PBE0-D3(BJ)": 68.3, "r²SCAN-D4": 63.6, "LC-ωPBE-D3(BJ)": 82.0, "ωB97M-V in C-PCM": 45.6}, "energy_without_thermal_terms_by_ωB97M-V_kJ_per_mol": 2.2, "centre": "Ge2", "centre's_charge": 0.49, "centre's_neighbours": [{"atoms": "Ge2–Si4", "group": "SiH₃(O), which leaves", "length_ang": 3.905, "bond_order": 0.06, "charge": 0.97}, {"atoms": "Ge2–O1", "group": "OH", "length_ang": 1.882, "bond_order": 0.77, "charge": -0.91, "hydrogen_bonds_accepted": 0, "angle_from_the_leaving_atom": 117}, {"atoms": "Ge2–O3", "group": "OH₂", "length_ang": 2.148, "bond_order": 0.41, "charge": -0.68, "hydrogen_bonds_accepted": 0, "angle_from_the_leaving_atom": 83}, {"atoms": "Ge2–H12", "group": "H", "length_ang": 1.606, "bond_order": 0.94, "charge": -0.17, "angle_from_the_leaving_atom": 149}], "other_imaginary_modes_counted_as_real_per_cm": ["6i"]}, {"point": "intermediate 2", "what": "an intermediate with the bond broken and nothing in its place", "molecules": "GeH₄O₂ + SiH₄O₂ + Cl⁻ + H₃O⁺ + 2 H₂O", "free_energy_at_25_C_kJ_per_mol": {"ωB97M-V": 29.5, "PBE0-D3(BJ)": 42.9, "r²SCAN-D4": 32.9, "LC-ωPBE-D3(BJ)": 62.4, "ωB97M-V in C-PCM": 18.8}, "energy_without_thermal_terms_by_ωB97M-V_kJ_per_mol": -30.4, "centre": "Ge2", "centre's_charge": 0.5, "centre's_neighbours": [{"atoms": "Ge2–Si4", "group": "SiH₃(O), which leaves", "length_ang": 5.711, "bond_order": 0, "charge": 1.03}, {"atoms": "Ge2–O1", "group": "OH", "length_ang": 1.955, "bond_order": 0.63, "charge": -0.79, "hydrogen_bonds_accepted": 2, "angle_from_the_leaving_atom": 38}, {"atoms": "Ge2–O3", "group": "OH₂", "length_ang": 2.06, "bond_order": 0.49, "charge": -0.68, "hydrogen_bonds_accepted": 0, "angle_from_the_leaving_atom": 113}, {"atoms": "Ge2–H12", "group": "H", "length_ang": 1.609, "bond_order": 0.94, "charge": -0.17, "angle_from_the_leaving_atom": 62}]}, {"point": "saddle 2", "what": "Between the two ends of its descents, H11 moves from O9 to O1, H17 moves from O8 to O5 and H23 moves from O5 to O9.", "unstable_mode_per_cm": "817i", "that_mode_mostly_changes": ["O5–H23", "O9–H23", "O5–H17", "O8–H17"], "free_energy_at_25_C_kJ_per_mol": {"ωB97M-V": 42.2, "PBE0-D3(BJ)": 46.3, "r²SCAN-D4": 35.6, "LC-ωPBE-D3(BJ)": 66.4, "ωB97M-V in C-PCM": 37.0}, "energy_without_thermal_terms_by_ωB97M-V_kJ_per_mol": -3.0, "centre": "Ge2", "centre's_charge": 0.51, "centre's_neighbours": [{"atoms": "Ge2–Si4", "group": "SiH₃(O), which leaves", "length_ang": 5.573, "bond_order": 0, "charge": 1.02}, {"atoms": "Ge2–O1", "group": "OH", "length_ang": 1.906, "bond_order": 0.7, "charge": -0.81, "hydrogen_bonds_accepted": 1, "angle_from_the_leaving_atom": 84}, {"atoms": "Ge2–O3", "group": "OH₂", "length_ang": 2.112, "bond_order": 0.43, "charge": -0.69, "hydrogen_bonds_accepted": 0, "angle_from_the_leaving_atom": 37}, {"atoms": "Ge2–H12", "group": "H", "length_ang": 1.6, "bond_order": 0.95, "charge": -0.14, "angle_from_the_leaving_atom": 125}], "other_changing_bonds": [{"atoms": "O1–H11", "length_ang": 1.469, "bond_order": 0.23}, {"atoms": "O5–H17", "length_ang": 1.287, "bond_order": 0.35}, {"atoms": "O5–H23", "length_ang": 1.27, "bond_order": 0.36}, {"atoms": "O8–H17", "length_ang": 1.143, "bond_order": 0.49}, {"atoms": "O9–H11", "length_ang": 1.047, "bond_order": 0.61}, {"atoms": "O9–H23", "length_ang": 1.154, "bond_order": 0.48}]}, {"point": "intermediate 3", "what": "an intermediate with the bond broken and nothing in its place", "molecules": "GeH₅O₂⁺ + SiH₄O₂ + Cl⁻ + 3 H₂O", "free_energy_at_25_C_kJ_per_mol": {"ωB97M-V": -9.0, "PBE0-D3(BJ)": 9.7, "r²SCAN-D4": 6.2, "LC-ωPBE-D3(BJ)": 25.3, "ωB97M-V in C-PCM": -22.7}, "energy_without_thermal_terms_by_ωB97M-V_kJ_per_mol": -66.7, "centre": "Ge2", "centre's_charge": 0.53, "centre's_neighbours": [{"atoms": "Ge2–Si4", "group": "SiH₃(O), which leaves", "length_ang": 5.225, "bond_order": 0, "charge": 1.02}, {"atoms": "Ge2–O1", "group": "OH₂", "length_ang": 2.033, "bond_order": 0.52, "charge": -0.68, "hydrogen_bonds_accepted": 0, "angle_from_the_leaving_atom": 84}, {"atoms": "Ge2–O3", "group": "OH₂", "length_ang": 2.025, "bond_order": 0.53, "charge": -0.68, "hydrogen_bonds_accepted": 0, "angle_from_the_leaving_atom": 48}, {"atoms": "Ge2–H12", "group": "H", "length_ang": 1.6, "bond_order": 0.96, "charge": -0.15, "angle_from_the_leaving_atom": 135}]}, {"point": "saddle 3", "what": "Between the two ends of its descents, Ge2–O6 forms, O5–O6 breaks, H11 moves from O1 to O8 and H20 moves from O8 to O5.", "unstable_mode_per_cm": "444i", "that_mode_mostly_changes": ["O5–O6", "Ge2–O6"], "free_energy_at_25_C_kJ_per_mol": {"ωB97M-V": 49.9, "PBE0-D3(BJ)": 54.8, "r²SCAN-D4": 23.6, "LC-ωPBE-D3(BJ)": 97.5, "ωB97M-V in C-PCM": 33.2}, "energy_without_thermal_terms_by_ωB97M-V_kJ_per_mol": -4.1, "centre": "Ge2", "centre's_charge": 0.61, "centre's_neighbours": [{"atoms": "Ge2–Si4", "group": "SiH₃(O), which leaves", "length_ang": 4.905, "bond_order": 0, "charge": 1.02}, {"atoms": "Ge2–O1", "group": "OH₂", "length_ang": 2.009, "bond_order": 0.52, "charge": -0.67, "hydrogen_bonds_accepted": 0, "angle_from_the_leaving_atom": 91}, {"atoms": "Ge2–O3", "group": "OH₂", "length_ang": 1.989, "bond_order": 0.55, "charge": -0.69, "hydrogen_bonds_accepted": 0, "angle_from_the_leaving_atom": 80}, {"atoms": "Ge2–O6", "group": "OH(O)", "length_ang": 2.449, "bond_order": 0.23, "charge": -0.4, "hydrogen_bonds_accepted": 0, "angle_from_the_leaving_atom": 15}, {"atoms": "Ge2–H12", "group": "H", "length_ang": 1.595, "bond_order": 0.91, "charge": -0.15, "angle_from_the_leaving_atom": 171}], "other_changing_bonds": [{"atoms": "O5–O6", "length_ang": 1.631, "bond_order": 0.82}]}, {"point": "the products' complex", "molecules": "GeSiH₆O₃ + Cl⁻ + H₃O⁺ + 3 H₂O", "free_energy_at_25_C_kJ_per_mol": {"ωB97M-V": -453.0, "PBE0-D3(BJ)": -439.7, "r²SCAN-D4": -451.3, "LC-ωPBE-D3(BJ)": -449.3, "ωB97M-V in C-PCM": -455.0}, "energy_without_thermal_terms_by_ωB97M-V_kJ_per_mol": -512.4, "centre": "Ge2", "centre's_charge": 1.5, "centre's_neighbours": [{"atoms": "Ge2–Si4", "group": "SiH₃(O), which leaves", "length_ang": 3.229, "bond_order": 0, "charge": 1.03}, {"atoms": "Ge2–O1", "group": "OH", "length_ang": 1.787, "bond_order": 0.77, "charge": -0.86, "hydrogen_bonds_accepted": 1}, {"atoms": "Ge2–O3", "group": "O(Si)", "length_ang": 1.777, "bond_order": 0.74, "charge": -0.98, "hydrogen_bonds_accepted": 0}, {"atoms": "Ge2–O6", "group": "OH", "length_ang": 1.802, "bond_order": 0.73, "charge": -0.83, "hydrogen_bonds_accepted": 1}, {"atoms": "Ge2–H12", "group": "H", "length_ang": 1.516, "bond_order": 0.91, "charge": -0.07}]}], "barrier": {"at_25_C_kJ_per_mol": {"ωB97M-V": 58.9, "PBE0-D3(BJ)": 68.3, "r²SCAN-D4": 63.6, "LC-ωPBE-D3(BJ)": 97.5, "ωB97M-V in C-PCM": 56.0}, "range_over_the_methods_kJ_per_mol": 41.5, "that_range_as_percent_of_ωB97M-V's_barrier": 70, "by_ωB97M-V_it_runs": "from intermediate 3 to saddle 3", "its_parts_by_ωB97M-V_kJ_per_mol": {"energy_in_a_vacuum": 89.9, "the_continuum": -27.3, "zero_point_energy": -6.0, "thermal_enthalpy": -1.2, "minus_T_times_entropy": 3.4}, "the_same_rise_by_the_structures'_B3LYP-D4_kJ_per_mol": 41.4}, "rates": [{"celsius": 25, "barrier_by_ωB97M-V_kJ_per_mol": 58.9, "log10_of_the_rate_per_second_with_1_mol_per_L_of_etchant_with_its_parts_together": {"ωB97M-V": 2.5, "PBE0-D3(BJ)": 0.8, "r²SCAN-D4": 1.6, "LC-ωPBE-D3(BJ)": -4.3, "ωB97M-V in C-PCM": 3.0}}, {"celsius": 80, "barrier_by_ωB97M-V_kJ_per_mol": 60.2, "log10_of_the_rate_per_second_with_1_mol_per_L_of_etchant_with_its_parts_together": {"ωB97M-V": 4.0, "PBE0-D3(BJ)": 1.4, "r²SCAN-D4": 2.1, "LC-ωPBE-D3(BJ)": -3.0, "ωB97M-V in C-PCM": 4.5}}], "net_reaction": {"about": "That bond's reaction with the neutral reagent, between separate molecules in the continuum with no explicit water, each at 1 mol/L but for water, which is pure. The path's own products may differ from these, as by taking up water. Against eight measured equilibria, ωB97M-V's net reactions are 28 kJ/mol (109%) too favourable for the four in which HF replaces a borate's OH, and 6 (47%) off on average for the rest.", "smiles": "OO + [OH][GeH]([OH])[SiH3] >> O + [OH][GeH]([OH])[O][SiH3]", "free_energy_at_25_C_kJ_per_mol": {"ωB97M-V": -454.6, "PBE0-D3(BJ)": -434.6, "r²SCAN-D4": -447.9, "LC-ωPBE-D3(BJ)": -448.9, "CCSD(T)": -464.0, "ωB97M-V in C-PCM": -454.0}, "energy_without_thermal_terms_by_ωB97M-V_kJ_per_mol": -469.9}, "other_saddles_or_held_points": {"about": "These are the structures' own B3LYP-D4 energies, with no thermal terms, above the reactants' complex. None is on the paths above.", "list": [{"between": ["the products' complex", "intermediate 2"], "is_a_saddle": true, "energy_kJ_per_mol": 51.0, "changing_bonds_ang": ["Ge–O 2.39", "O–O 1.62"]}, {"between": ["the reactants' complex", "intermediate 3"], "is_a_saddle": true, "energy_kJ_per_mol": 72.6, "changing_bonds_ang": ["O–H 1.13", "Ge–Si 2.52", "Si–O 1.88", "O–H 1.77", "O–H 1.30"]}, {"between": ["intermediate 3", "intermediate 1"], "is_a_saddle": true, "energy_kJ_per_mol": 79.4, "changing_bonds_ang": ["O–H 1.22", "Ge–Si 2.50", "O–H 1.20"]}, {"between": ["the reactants' complex", "intermediate 2"], "is_a_saddle": true, "energy_kJ_per_mol": 82.1, "changing_bonds_ang": ["Ge–Si 2.65", "O–H 1.02"]}]}, "starts_in_the_search": 14652, "series": ["Ge–SiH₃, with H or OH on the centre, in which what changes is the number of OH groups on the centre", "GeH(OH)₂–SiH₃ with each etchant"], "structures_ang": {"the separate cluster": ["O 0.679 1.794 0.522", "Ge 0.283 0.341 -0.503", "O 1.785 -0.688 -0.559", "Si -1.330 -0.910 0.736", "H 1.128 2.487 0.011", "H -0.002 0.835 -1.933", "H 2.411 -0.379 -1.233", "H -2.564 -0.099 0.873", "H -1.626 -2.170 0.012", "H -0.765 -1.211 2.075"], "the reactants' complex": ["O 1.640 -0.406 -0.374", "Ge 1.405 0.080 1.367", "O -0.234 0.908 1.410", "Si 1.173 -1.842 2.775", "O 1.137 1.554 -2.110", "O 0.150 0.936 -2.961", "Cl -2.725 1.670 -1.906", "O -0.352 3.050 -0.237", "O -0.450 -2.183 -0.965", "O -1.979 -0.374 0.150", "H 1.003 -1.108 -0.637", "H 2.473 1.156 1.592", "H -0.236 1.763 0.893", "H 0.886 -1.393 4.158", "H 0.048 -2.652 2.248", "H 2.434 -2.619 2.732", "H 1.364 0.816 -1.470", "H -0.717 1.220 -2.572", "H -2.284 0.277 -0.564", "H -1.219 2.835 -0.642", "H 0.282 2.690 -0.896", "H -0.622 -2.382 -1.900", "H -0.449 -3.042 -0.511", "H -1.271 0.153 0.733", "H -1.457 -1.107 -0.316"], "saddle 1": ["O -2.849 1.090 -2.334", "Ge -1.141 0.483 -2.623", "O -1.401 -1.434 -2.072", "Si 0.670 1.198 -0.946", "O 3.246 1.550 0.167", "O 1.856 1.603 0.545", "Cl 2.091 -2.754 1.012", "O -1.136 -0.176 2.402", "O 1.576 -0.048 2.297", "O -0.877 -2.051 0.333", "H -2.945 1.448 -1.438", "H -1.264 0.185 -4.145", "H -2.249 -1.837 -2.325", "H 1.403 -0.051 -1.230", "H -0.396 1.268 0.080", "H 1.060 2.418 -1.679", "H 3.551 2.442 0.412", "H 1.747 0.815 1.409", "H -1.208 -1.672 -1.080", "H -1.600 -0.462 3.205", "H -1.538 0.674 2.161", "H 1.801 -0.941 1.902", "H 0.594 -0.080 2.454", "H -1.059 -1.366 1.015", "H 0.069 -2.304 0.478"], "intermediate 1": ["O -3.195 1.037 -1.789", "Ge -1.451 0.875 -2.407", "O -1.330 -1.190 -2.228", "Si 0.585 1.571 -0.605", "O 3.060 2.018 0.262", "O 1.710 1.830 0.758", "Cl 2.392 -2.488 0.599", "O -0.661 -2.100 0.160", "O 1.717 -0.200 2.361", "O -0.769 -0.688 2.533", "H -3.197 1.266 -0.846", "H -1.856 0.716 -3.924", "H -2.115 -1.681 -2.526", "H 1.244 0.418 -1.248", "H -0.542 1.352 0.328", "H 0.687 2.865 -1.306", "H 3.235 2.945 0.510", "H 1.774 0.632 1.769", "H -1.088 -1.544 -1.314", "H 0.316 -2.271 0.226", "H -1.078 -2.967 0.286", "H 2.026 -0.982 1.783", "H 0.698 -0.365 2.509", "H -0.875 -1.175 1.678", "H -1.286 0.127 2.430"], "held point 1": ["O -3.712 0.435 -1.864", "Ge -2.067 0.824 -2.691", "O -1.269 -1.151 -2.414", "Si 0.907 1.826 -0.366", "O 3.367 1.822 0.400", "O 2.020 1.803 0.940", "Cl 2.341 -2.470 0.543", "O -0.680 -1.859 0.099", "O 1.744 -0.338 2.499", "O -0.764 -0.514 2.488", "H -3.700 0.765 -0.953", "H -2.591 0.302 -4.117", "H -1.855 -1.858 -2.732", "H 1.187 0.666 -1.231", "H -0.367 1.717 0.369", "H 1.056 3.104 -1.091", "H 3.706 2.669 0.748", "H 1.936 0.510 2.002", "H -1.036 -1.387 -1.468", "H 0.279 -2.102 0.176", "H -1.159 -2.693 0.231", "H 2.009 -1.095 1.861", "H 0.693 -0.387 2.566", "H -0.877 -0.954 1.607", "H -1.168 0.364 2.396"], "intermediate 2": ["O -0.117 1.375 -0.503", "Ge -1.989 1.910 -0.321", "O -2.213 0.997 1.512", "Si 1.563 -0.904 -3.798", "O 0.243 -0.875 -1.642", "O 1.621 -0.804 -2.108", "Cl -2.368 -2.049 1.706", "O 0.408 -1.934 0.729", "O -0.441 1.700 3.343", "O 1.195 0.334 1.590", "H 0.765 0.815 0.823", "H -2.505 0.531 -0.971", "H -2.241 0.000 1.542", "H 0.936 -2.181 -4.205", "H 2.995 -0.849 -4.165", "H 0.804 0.243 -4.343", "H 0.101 0.071 -1.255", "H -0.550 -2.026 1.077", "H -0.580 1.267 4.200", "H 0.330 -1.666 -0.249", "H -1.596 1.299 2.246", "H 0.408 2.134 -0.803", "H 0.286 1.199 2.908", "H 2.148 0.497 1.514", "H 0.795 -1.085 1.173"], "saddle 2": ["O 0.323 -3.100 0.744", "Ge 1.703 -2.087 -0.093", "O 0.303 -1.197 -1.401", "Si -2.206 1.874 -0.393", "O -0.953 0.541 1.380", "O -1.354 0.459 -0.017", "Cl 1.660 0.634 -3.381", "O 1.429 0.989 1.215", "O -1.338 -1.750 2.065", "O 1.783 2.457 -0.879", "H -0.659 -2.345 1.534", "H 2.021 -3.164 -1.232", "H 0.753 -0.619 -2.090", "H -2.541 1.672 -1.818", "H -3.411 1.964 0.459", "H -1.332 3.049 -0.190", "H 0.309 0.784 1.311", "H 1.569 1.574 0.386", "H -1.150 -1.864 3.012", "H 1.835 0.114 0.999", "H -0.088 -3.770 0.176", "H 1.719 1.903 -1.701", "H -1.152 -0.648 1.777", "H 1.075 3.116 -0.961", "H -0.296 -0.585 -0.903"], "intermediate 3": ["O 1.979 1.403 -0.557", "Ge 0.652 2.933 -0.386", "O -0.646 1.868 0.746", "Si -2.883 -0.718 -1.598", "O -1.611 -1.327 0.536", "O -1.721 -0.266 -0.450", "Cl 2.848 -0.348 1.799", "O 0.276 0.917 2.982", "O 1.349 -0.524 -2.212", "O 0.894 -2.040 0.044", "H 2.268 0.904 0.259", "H 1.388 3.384 0.961", "H -0.304 1.491 1.625", "H -2.425 -1.934 -2.304", "H -2.922 0.464 -2.484", "H -4.179 -0.956 -0.926", "H -0.668 -1.637 0.384", "H -1.102 1.129 0.264", "H 1.119 -1.185 -1.517", "H 1.104 0.456 2.701", "H -0.300 0.215 3.324", "H 1.731 0.706 -1.247", "H 0.524 -0.354 -2.692", "H 1.534 -1.593 0.653", "H 1.095 -2.988 0.095"], "saddle 3": ["O 1.876 -0.760 -0.225", "Ge 1.499 0.915 -1.268", "O 0.567 1.786 0.259", "Si -3.113 -0.513 -2.133", "O -1.704 -1.413 -1.993", "O -0.508 -0.303 -1.963", "Cl 3.549 -0.492 2.243", "O -0.398 -2.039 0.340", "O -1.326 0.349 1.339", "O 2.201 2.290 2.220", "H 1.060 -1.302 -0.008", "H 2.894 1.534 -0.805", "H -0.204 1.254 0.651", "H -3.141 0.202 -3.430", "H -3.238 0.456 -1.021", "H -4.192 -1.528 -2.069", "H -1.045 -0.573 1.130", "H -0.126 -0.493 -2.843", "H 1.737 2.427 3.061", "H -0.948 -2.040 -0.477", "H 1.180 2.013 1.037", "H 2.431 -0.679 0.614", "H -1.274 0.422 2.305", "H -0.446 -2.932 0.715", "H 2.669 1.421 2.320"], "the products' complex": ["O 1.600 0.713 -0.329", "Ge 1.597 -1.068 -0.182", "O 1.369 -1.776 -1.796", "Si 1.038 -1.339 -3.350", "O 1.356 1.830 2.167", "O 0.165 -1.578 0.785", "Cl -2.551 -0.878 -0.536", "O -0.287 -0.017 2.827", "O -2.650 0.690 2.153", "O -0.724 1.511 -1.412", "H 0.762 1.047 -0.761", "H 2.863 -1.558 0.492", "H 1.513 1.534 1.234", "H 1.682 -2.332 -4.243", "H -0.426 -1.343 -3.587", "H 1.573 0.014 -3.643", "H 0.953 2.710 2.097", "H -0.695 -1.433 0.306", "H -0.717 1.586 -2.379", "H -0.082 -0.696 2.097", "H 0.343 0.777 2.629", "H -3.350 0.332 2.721", "H -2.737 0.207 1.292", "H -1.250 0.295 2.630", "H -1.347 0.771 -1.215"]}, "run_times": ["search by a learned potential (OrbMol-v2) plus a model of solvation, 3 runs (25 atoms): 302 to 815 s each on 32 vCPUs (AMD EPYC).", "convergence of saddles, with the descents to their ends, by B3LYP-D4 in C-PCM water, in PySCF, 10 runs (25 atoms): 665 to 3,969 s each on 8 vCPUs (AMD EPYC, Intel Xeon).", "relaxation of the lowest candidates by B3LYP-D4 in C-PCM water, in PySCF, 7 runs (25 atoms): 115 to 767 s each on 8 vCPUs (AMD EPYC).", "vibrations by B3LYP-D4 in C-PCM water, in PySCF, 9 runs (25 atoms): 808 to 1,137 s each on 16 vCPUs (AMD EPYC, Intel Xeon).", "def2-TZVPD single points in PySCF, in four functionals in SMD water, and in ωB97M-V also in C-PCM and a vacuum, 23 runs (3 to 25 atoms): 18 to 1,132 s each on 4 vCPUs (AMD EPYC, Intel Xeon).", "search by a learned potential (OrbMol-v2) plus a model of solvation, 3 runs (3 to 10 atoms): 10 to 291 s each on 4 vCPUs (AMD EPYC).", "relaxation of the lowest candidates by B3LYP-D4 in C-PCM water, in PySCF, 6 runs (3 to 15 atoms): 17 to 277 s each on 4 vCPUs (AMD EPYC, Intel Xeon).", "vibrations by B3LYP-D4 in C-PCM water, in PySCF, 6 runs (3 to 15 atoms): 7 to 371 s each on 4 vCPUs (AMD EPYC, Intel Xeon).", "search by a learned potential (OrbMol-v2) plus a model of solvation, 4 runs (11 to 15 atoms): 62 to 351 s each on 16 vCPUs (AMD EPYC, Intel Xeon)."]}